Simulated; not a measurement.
{"formula": "NaZr2VF11", "space_group": "C2/m", "property": "Bader charges", "method": {"name": "r²SCAN+U (U = 1 eV on V), with Bader's analysis of the density", "program": "our DFT code", "known_error": "In our tests on over 100 crystals, our DFT code's and VASP's mean charges of an element differed by 0.01 e in the median, and by about 0.3 e at most, in perchlorates, where our DFT code's match a calculation with all the electrons."}, "notes": ["A Bader charge is not an oxidation state: in a salt it's usually smaller, and in an alloy it also counts how the atoms share the space.", "Our own script averages the atoms' charges, and gives any maximum of the density on a bond between two like atoms of a non-metal or metalloid to those atoms.", "The remaining notes are on the crystal's structure and ground state.", "In our tests on five chlorides and bromides, the gap in r²SCAN with a U was up to 1.5 eV too narrow. We have tested no fluoride, whose gap may be several eV too narrow.", "r²SCAN+U can choose the wrong magnetic order, or give one to a crystal that really has none."], "values": {"mean_charges_e": {"Na": 0.92, "Zr": 2.9, "V": 1.68, "F": -0.76}, "mean_basin_volumes_Å3": {"Na": 8.4, "Zr": 9.5, "V": 10.6, "F": 15.9}}, "structure": {"cell": {"a": 9.19, "b": 6.764, "c": 7.808, "beta": 116.34}, "sites": [["Na", "2a", 0, 0, 0], ["Zr", "4i", 0.4966, 0, 0.7662], ["V", "2c", 0, 0, 0.5], ["F", "2d", 0, 0.5, 0.5], ["F", "4g", 0, 0.329, 0], ["F", "4i", 0.2511, 0, 0.6479], ["F", "4i", 0.2658, 0, 0.1068], ["F", "8j", 0.0125, 0.2064, 0.3077]], "relaxed_in": "r²SCAN+U (U = 1 eV on V)", "starting_structure": "a calculated one from the Materials Project"}, "ground_state": {"method": "r²SCAN+U", "program": "our DFT code", "energy_above_hull_meV_per_atom": 0, "magnetic_order": "antiferromagnetic"}, "notes_on_the_results": {"notes": ["The basins leave out 2% of the cell, where the density is under 0.001 electrons per bohr³."]}, "run_times": {"this_property": ["Our DFT code, r²SCAN+U single point with Bader charges (30 atoms, 96 k-points, spin-polarised): 32 s on 16 vCPUs (AMD EPYC)."]}}